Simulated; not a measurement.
{"formula": "SnO", "space_group": "P4/nmm", "property": "point defect", "of": {"defect": "Mg on Sn's site"}, "method": {"name": "r²SCAN+rVV10 supercell at one k-point, searched from several starting structures in PBEsol, corrected for its size, and set against HSE06's band edges, with the energies of the states that are stable or nearly so from a larger supercell of 100 atoms", "program": "VASP 6.6.1, with our DFT code for the band edges and the permittivity, and pydefect 0.10.1 for the correction", "known_error": "This sort of defect wasn't checked systematically, but donors' levels deeper than 0.1 eV were 0.4 eV from measured ones on average, and anion vacancies' 0.6 eV; formation energies were 0.5 eV off for Schottky and Frenkel pairs, nearly all in halides, and a like calculation of neutral oxygen vacancies was 0.8 eV off; those tests had no larger supercell and no host whose gap r²SCAN closes."}, "notes": ["Charges from +2 to −2 were calculated, in a supercell of 48 atoms whose images lie 9.7 Å apart. There, at one mean-value k-point, away from Γ, VASP relaxed eleven defect structures with PBEsol, and then, with r²SCAN+rVV10, the best at each charge that the defect held. A relaxation stops, often at its first step in the second functional, once it is predicted to gain under 4 meV more in the first or 8 meV in the second, and that gain is counted. One that runs out of steps may have up to 50 meV left. The size correction (after Kumagai and Oba) uses a static permittivity of 12 to 22 by axis, from our DFT code's perturbation theory with r²SCAN. That functional gives this crystal next to no gap, so the permittivity is a rough one, from a coarse k-mesh that avoids the points of high symmetry.", "O₂ is taken as no richer than at 1000 K and 1 bar, and all else is at 0 K.", "An electron that might trap itself beside it wasn't sought. Places off the site weren't searched at a charge of 0, and so small an ion may lie lower at one. Only the nearest neighbours are listed, so longer bonds may be left out.", "The values leave out spin–orbit coupling."], "caution": "Some of these results are doubtful; see the notes after them.", "structure": {"origin_choice": 2, "cell": {"a": 3.794, "c": 4.767}, "sites": [["Sn", "2c", 0.25, 0.25, 0.2403], ["O", "2a", 0.75, 0.25, 0]], "relaxed_in": "r²SCAN+rVV10", "starting_structure": "a measured one from the Crystallography Open Database"}, "values": {"host_band_gap_eV": 0.27, "stable_charges": [0], "transition_levels": [], "formation_energy_with_fermi_level_at_valence_band_top_eV": {"0": 0.94}, "formation_energy_with_fermi_level_in_mid_gap_eV": 0.94, "growth_for_these_energies": {"favours_the_defect": "most", "chemical_potentials_from_elements_at_0_K_eV": {"Mg": -3.13, "Sn": 0.0}, "in_equilibrium_with": ["the phases into which the crystal would decompose, in its place", "elemental Sn", "solid Mg₂SnO₄ from Alexandria"]}}, "ground_state": {"method": "r²SCAN+rVV10", "program": "our DFT code", "energy_above_hull_meV_per_atom": 39, "magnetic_order": "none"}, "notes_on_the_results": {"notes": ["Aligned by the mean electrostatic potential, HSE06's valence-band top lies 0.16 eV below r²SCAN+rVV10's, and its conduction-band bottom 0.09 eV above r²SCAN+rVV10's, whose gap is 0.02 eV with the supercell's settings. Since its bands meet or nearly do, r²SCAN+rVV10's edges needn't be the same states as HSE06's, so whatever rests on them is rough. Unless it is said below, a deep level stays put while those edges move, so its depth changes by that edge's shift.", "With r²SCAN+rVV10, VASP also relaxed the states that are stable or nearly so in a larger supercell, of 100 atoms whose images lie 12.3 Å apart, and corrected them likewise. That changed their energies by +0.07 eV at 0. The results include those changes, while the structures and any other state's energy are the first cell's. Counting from the valence-band top, the first cell alone gave no level in the gap.", "The defect is neutral at every Fermi level, with no level in the gap.", "At a charge of 0, it has 4 O at 2.01 Å, where Sn had 4 O at 2.22 Å, and lies 0.6 Å off the site.", "These energies put the crystal 39 meV per atom above its competing phases of other formulas, so it is taken as level with them, which narrows the chemical potentials' range or fixes them.", "The remaining notes are on the crystal's structure and ground state.", "Only estimates put some other structures of this formula higher, so one may still be lower. They rest partly on a stored DFT result in our DFT code's r²SCAN+rVV10, and partly on structures that a learned potential relaxed, and DFT didn't.", "The ground state's bands, in r²SCAN+rVV10, touch or overlap only slightly, and that functional can close a real gap."]}, "run_times": {"this_property": ["Our DFT code, r²SCAN single point, 2 runs (4 atoms): 3 s (150 k-points) and 3 s (588 k-points) on 4 vCPUs (AMD EPYC).", "Our DFT code, r²SCAN single point with band energies, 3 runs (4 atoms): from 3 s (320 k-points, bands at 12 k-points) to 4 s (320 k-points, bands at 175 k-points) on 4 vCPUs (AMD EPYC), summing to 10 s.", "Our DFT code, r²SCAN single point with band energies (4 atoms, 320 k-points, bands at 899 k-points): 4 s on 16 vCPUs (AMD EPYC).", "Our DFT code, HSE06 single point with band energies (4 atoms, 216 k-points, bands at 1 k-point): 10 s on 16 vCPUs (AMD EPYC).", "Our DFT code, r²SCAN DFPT permittivity and Born charges with their ground state (4 atoms, 108 k-points): 29 s on 4 vCPUs (AMD EPYC).", "Our DFT code, r²SCAN DFPT Γ-point phonons with their ground state (4 atoms, 108 k-points): 23 s on 4 vCPUs (AMD EPYC).", "pydefect, finite-size charge corrections, 10 runs: 2 s each on 4 vCPUs (AMD EPYC), summing to 20 s.", "Its runs, timed or not, include those on the perfect crystal, and any on an element, but not those behind its hull of competing phases."]}}